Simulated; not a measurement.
{"formula": "Eu3Os4Ge13", "space_group": "Pm-3n", "property": "magnetic ground state among collinear orders", "method": {"name": "r²SCAN", "program": "dft", "known_error": "On compounds whose moments are Eu's in our tests, it told rightly whether a magnet has a net moment or is an antiferromagnet in 40 of 65, gave a net moment to 25 of the 51 antiferromagnets, and gave moments to all 6 that have no magnetic order. Its competing phases and elements may have used any of our builds. Put on one zero, their energies agreed within 0.13 meV per atom in nine of ten, but about one magnetic run in fifty ended in another state."}, "notes": ["The moments are spins alone, and a site's is that within a sphere whose radius is about 0.4 of its atom's shortest bond.", "The values with spin–orbit coupling rest on a further run, with no atom moved and the spins started along c. All the others leave it out.", "r²SCAN puts Eu's filled 4f levels too high, which narrows the gap of a compound of divalent Eu or closes it, and its volume can be 5% too small. It also binds trivalent Eu too weakly, by about 0.6 eV for each Eu atom beyond its usual error, in our test against measurement.", "r²SCAN can choose the wrong magnetic order in a metal."], "caution": "Some of these results are doubtful; see the notes after them.", "values": {"magnetic_order": "antiferromagnetic", "kind_of_order_is_decided_in_this_method": false, "net_moment_μB_per_formula_unit": 0.0, "site_moments_μB": {"Eu": [6.66, -6.66], "Os": [0.08, -0.08, 0.03, -0.03]}, "with_spin_orbit": {"sizes_of_spin_moments_μB": {"Eu": 6.62}}, "without_it_on_the_same_k_points": {"sizes_of_spin_moments_μB": {"Eu": 6.66}}, "list_of_orders": [{"order": "the ground state's order (spins opposed in all of the Eu–Eu pairs at 4.56 Å and half at 5.59 Å)", "energy_meV_per_magnetic_atom": -7.8}, {"order": "spins opposed in 2/3 of the Eu–Eu pairs at 4.56 Å and 2/3 at 5.59 Å", "energy_meV_per_magnetic_atom": -7.2}, {"order": "spins opposed in 2/3 of the Eu–Eu pairs at 4.56 Å and half at 5.59 Å", "energy_meV_per_magnetic_atom": -5.9}, {"order": "spins opposed in 1/3 of the Eu–Eu pairs at 4.56 Å and 2/3 at 5.59 Å", "energy_meV_per_magnetic_atom": -4.7}, {"order": "parallel spins", "energy_meV_per_magnetic_atom": 0}]}, "structure": {"cell": {"a": 9.124}, "sites": [["Eu", "6c", 0.25, 0, 0.5], ["Os", "8e", 0.25, 0.25, 0.25], ["Ge", "2a", 0, 0, 0], ["Ge", "24k", 0, 0.145, 0.2894]], "relaxed_in": "r²SCAN", "starting_structure": "a calculated one from the Materials Project"}, "ground_state": {"method": "r²SCAN", "program": "dft", "energy_above_hull_meV_per_atom": 68}, "notes_on_the_results": {"notes": ["By their coarse meshes of k-points, the list's energies can be several meV off.", "The magnetic order is undecided, since the lowest states are too close to rank with confidence. One of them has a net moment of 6.8 μB per formula unit, and the values are for another. Spins are opposed in all of the Eu–Eu pairs at 4.56 Å and in half at 5.59 Å. The spins form alternating (111) layers, 2.6 Å apart.", "This is the lowest state found from eight collinear starts. The list's distances and energies, per Eu, are from rougher runs with fewer k-points, on the structure relaxed from parallel spins. With the two compared states relaxed and with the full k-points, this state lies 11.1 meV per Eu below parallel spins. The list leaves out further states, from −3.4 up."]}}